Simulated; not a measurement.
{"material": "amorphous SiO₂/largely crystalline HfO₂ with an oxide layer of Sr, at 3.6×10¹⁴ cations/cm²", "family": "thinner and thicker dipole layers between amorphous silica and largely crystalline hafnia", "design": {"dopant": "Sr", "codopant": null, "share": 50, "cations": 4}, "added_cations_1e14_per_cm2": {"Sr": 3.63}, "method": "Learned potentials made this structure. NEP89 quenched the two films, and PET-MAD relaxed them, and then, with every mass set to 25 u, melted the middle of the stack at 5000 K, held it at 3200 K for 4.5 ps, cooled it to 1400 K in 9 ps and then to 100 K, and relaxed it. r²SCAN at 500 eV (PAW, Γ point, dipole correction) then relaxed it for up to 12 steps, towards 0.12 eV/Å. Atoms tagged 0 stayed where the potentials put them, and those tagged 2 moved as one body. The undoped stacks' and crystalline oxides' values were calculated beforehand in the DFT code, with the same PAW files. A threshold shift is the vacuum step of a blank, which is the same stack with a layer of HfO₂, less this stack's. The blank's layer has as many cations as this one. What HSE06 adds to the blank is taken from a blank with eight. No cell was tested for whether bonds still join the silica to the hafnia.", "check_against_measurements": "At this dose the method failed its check. With La, Al and Y, mean shifts from the blank were 0.165 V off, where predicting no shift gives 0.166, though the three came out in the measured order. From the stack with no layer, which wasn't the check's zero, they were 0.05 V off. The measured values were interpolated or scaled from other doses, and the other elements and quantities are unchecked at this one. Measured with Sr alone, in other stacks: the most negative of five caps of unknown dose (Kirsch et al., Applied Physics Letters, 2008), whose shifts were 0.25 to 0.6 V in size (Sivasubramani et al., VLSI Symposium 2007).", "limits": "There is no silicon channel, gate metal or fixed charge, and the layer was put at the interface by hand. The potentials have no explicit long-range electrostatics. PET-MAD's energies favour large dipoles more than r²SCAN's do, so it probably exaggerates differences between layers. The slab's free faces can set its gap. The melt's height is fixed by an assumed volume for each oxide, which the added thickness mostly repeats.", "note": "This is one small glass. Its step scatters from glass to glass by 0.6 to 1.2 V, depending on the layer, so only the mean of many is a prediction. A state's shares are as the DFT code divides it among the atoms, and another division would give other shares.", "zero_of_the_shifts": "The blank only adds HfO₂ to HfO₂, which should shift nothing, yet its vacuum step lies 0.21 ± 0.05 V from that of the stack with no layer, for an unknown cause. So the zero of these shifts is unsure by about that much, and those from the blank were mostly more negative than the measured ones.", "threshold_shift_of_all_cells_V": {"mean": -0.639, "standard_error": 0.076, "cells": 128, "mean_from_the_stack_with_no_layer": -0.425}, "r2SCAN": {"vacuum_step_hafnia_less_silica_eV": -1.387, "slab_gap_eV": 4.208, "highest_filled_state_shares": {"O": 0.95, "Si": 0.04, "Hf": 0.0, "Sr": 0.01}, "lowest_empty_state_shares": {"O": 0.42, "Si": 0.0, "Hf": 0.57, "Sr": 0.0}, "threshold_shift_V": -0.507, "largest_force_left_eV_per_angstrom": 0.319, "dopants": {"Sr": {"effective_coordination_number": 4.76, "oxygen_bond_angstrom": 2.526, "share_of_its_oxygens_on_Si": 0.41, "share_of_its_oxygens_on_Hf": 0.68}}, "Si_O_Si_bridges": 46, "oxygens_on_one_Si": 5, "O_O_bonds": 0}, "structure_from_the_learned_potentials": {"cell_angstrom": [10.5, 10.5, 28.0], "elements": "O O O Si O Si O Si O O O Si Si O Si O Si O O Si O O O Si Si O O O Si Si O Si O Si O Si O Si O Si O O Si O Si O O O O Si O O O O O O O O O O Si O Si O Si O O O O O Si O O O O O Hf O Hf Hf Hf Hf O O O O Hf O O Hf O O Hf O O Hf O O Hf O O O Hf O O O O Hf O Hf Hf O O O Hf O Hf O Hf O Hf O O Hf O O O O O O O O O O Hf Hf O Hf O Hf O O Hf O Sr O O O Sr O Sr Sr", "tags": "00010110010111000001011011011100011010101001101101001010110000110101000111112111221121212222221222112111212122122211121211122221211211212212211211111111", "positions_angstrom": [[5.747, 2.725, 7.779], [1.735, 3.892, 5.81], [0.318, 4.396, 7.957], [6.237, 3.104, 9.356], [6.294, 5.914, 7.639], [4.639, 3.627, 11.915], [1.423, 3.748, 10.115], [0.259, 4.372, 6.33], [9.318, 0.576, 5.549], [8.52, 5.83, 12.354], [5.131, 6.697, 5.543], [10.341, 8.383, 11.57], [0.765, 4.984, 9.345], [1.276, 1.783, 11.675], [8.843, 1.992, 6.209], [10.344, 5.91, 5.926], [7.461, 5.685, 8.741], [9.013, 8.357, 6.189], [1.593, 8.544, 7.913], [5.637, 9.032, 11.869], [6.5, 4.325, 5.588], [5.421, 8.91, 10.226], [0.422, 9.816, 12.104], [5.953, 2.95, 6.19], [1.661, 7.825, 9.318], [6.436, 7.663, 12.328], [3.918, 0.04, 8.776], [10.043, 5.48, 10.307], [10.072, 5.627, 11.916], [4.212, 8.946, 9.169], [9.634, 3.344, 5.719], [9.035, 6.769, 6.391], [1.346, 0.962, 8.581], [1.557, 3.392, 11.681], [4.8, 1.939, 12.071], [6.416, 5.857, 6.01], [0.322, 8.25, 10.058], [2.049, 9.017, 6.43], [6.794, 1.941, 10.391], [10.226, 0.905, 8.612], [7.245, 6.504, 10.112], [4.352, 7.884, 7.882], [3.193, 3.701, 6.538], [1.78, 6.225, 9.189], [7.694, 7.035, 11.563], [0.735, 9.336, 5.573], [2.951, 8.42, 10.074], [5.355, 4.416, 13.07], [9.304, 1.963, 7.778], [6.38, 1.446, 11.924], [8.743, 6.346, 7.963], [9.842, 10.011, 7.885], [9.328, 3.694, 14.975], [4.4, 3.028, 5.625], [8.743, 8.295, 11.522], [3.531, 5.275, 7.02], [5.098, 3.84, 10.304], [0.456, 4.372, 12.494], [7.236, 1.981, 5.874], [2.794, 10.474, 6.538], [9.833, 9.723, 6.285], [7.792, 6.409, 5.435], [10.413, 0.857, 11.688], [7.031, 2.079, 13.287], [3.943, 6.858, 6.646], [9.802, 0.893, 10.191], [7.516, 4.09, 9.058], [0.353, 7.023, 12.381], [2.828, 7.73, 5.832], [3.059, 2.506, 7.661], [2.815, 0.906, 7.89], [6.612, 10.355, 12.0], [2.177, 0.393, 18.406], [1.934, 2.459, 14.212], [7.714, 5.307, 17.325], [0.516, 0.284, 16.597], [0.449, 5.606, 22.134], [2.418, 5.659, 18.531], [9.218, 4.008, 16.966], [8.542, 1.878, 14.534], [2.2, 8.271, 21.03], [7.448, 5.607, 22.134], [4.942, 5.533, 17.647], [9.547, 1.371, 12.893], [7.449, 6.859, 20.551], [8.365, 0.086, 15.428], [9.198, 8.27, 21.032], [5.603, 2.79, 18.942], [7.446, 4.135, 20.747], [5.695, 3.02, 21.036], [0.447, 9.386, 20.747], [9.197, 4.459, 22.562], [7.45, 0.355, 22.14], [7.446, 1.609, 20.559], [9.084, 0.393, 18.385], [0.448, 0.354, 22.141], [5.703, 9.708, 22.562], [2.198, 4.457, 22.564], [2.218, 1.937, 15.987], [2.916, 0.036, 15.431], [7.451, 9.388, 20.743], [4.093, 9.41, 17.698], [7.434, 7.003, 18.303], [0.512, 2.784, 16.889], [5.693, 1.651, 22.513], [0.35, 8.246, 16.871], [2.196, 6.899, 22.502], [0.649, 6.835, 18.371], [5.698, 6.902, 22.504], [3.947, 5.607, 22.132], [3.601, 4.038, 18.079], [3.945, 4.134, 20.744], [9.196, 9.706, 22.565], [9.2, 1.649, 22.513], [2.157, 9.357, 16.902], [9.244, 7.785, 18.877], [9.254, 9.551, 16.908], [2.196, 1.647, 22.515], [0.429, 1.49, 18.421], [5.696, 4.461, 22.558], [4.239, 0.754, 18.584], [5.737, 7.853, 18.938], [2.163, 2.886, 18.989], [2.196, 3.017, 21.039], [0.448, 6.858, 20.549], [3.948, 6.86, 20.549], [2.201, 9.705, 22.56], [7.608, 8.304, 16.803], [9.2, 6.9, 22.506], [4.046, 1.969, 17.064], [2.11, 8.194, 18.914], [0.448, 1.607, 20.557], [0.02, 5.508, 17.044], [2.988, 7.517, 16.441], [9.196, 3.019, 21.038], [3.886, 7.194, 18.213], [3.945, 1.608, 20.557], [5.701, 8.271, 21.03], [3.025, 3.988, 16.201], [3.95, 0.354, 22.14], [3.953, 9.387, 20.746], [7.589, 2.554, 16.519], [7.353, 1.776, 18.392], [0.448, 4.134, 20.747], [2.868, 0.402, 13.044], [4.439, 9.227, 12.868], [3.026, 3.849, 12.08], [9.193, 2.954, 18.836], [1.289, 4.948, 14.95], [6.179, 0.284, 18.04], [5.733, 9.644, 15.86], [5.768, 4.37, 15.452]]}, "structure_after_r2SCAN": {"cell_angstrom": [10.5, 10.5, 28.0], "elements": "O O O Si O Si O Si O O O Si Si O Si O Si O O Si O O O Si Si O O O Si Si O Si O Si O Si O Si O Si O O Si O Si O O O O Si O O O O O O O O O O Si O Si O Si O O O O O Si O O O O O Hf O Hf Hf Hf Hf O O O O Hf O O Hf O O Hf O O Hf O O Hf O O O Hf O O O O Hf O Hf Hf O O O Hf O Hf O Hf O Hf O O Hf O O O O O O O O O O Hf Hf O Hf O Hf O O Hf O Sr O O O Sr O Sr Sr", "tags": "00010110010111000001011011011100011010101001101101001010110000110101000111112111221121212222221222112111212122122211121211122221211211212212211211111111", "positions_angstrom": [[5.747, 2.725, 7.779], [1.735, 3.892, 5.81], [0.318, 4.396, 7.957], [6.227, 3.128, 9.296], [6.294, 5.914, 7.639], [4.553, 3.753, 11.661], [1.213, 3.722, 10.269], [0.259, 4.372, 6.33], [9.318, 0.576, 5.549], [8.448, 5.87, 12.359], [5.131, 6.697, 5.543], [10.257, 8.404, 11.517], [0.696, 4.935, 9.409], [1.239, 1.719, 11.464], [8.843, 1.992, 6.209], [10.344, 5.91, 5.926], [7.461, 5.685, 8.741], [9.013, 8.357, 6.189], [1.593, 8.544, 7.913], [5.595, 8.999, 11.847], [6.5, 4.325, 5.588], [5.363, 8.866, 10.224], [0.347, 9.819, 12.067], [5.953, 2.95, 6.19], [1.615, 7.796, 9.312], [6.412, 7.67, 12.332], [3.918, 0.04, 8.776], [9.947, 5.541, 10.3], [9.998, 5.641, 11.915], [4.17, 8.933, 9.153], [9.634, 3.344, 5.719], [9.035, 6.769, 6.391], [1.346, 0.962, 8.581], [1.546, 3.369, 11.909], [4.646, 2.033, 11.864], [6.416, 5.857, 6.01], [0.274, 8.265, 10.022], [2.049, 9.017, 6.43], [6.726, 1.941, 10.306], [10.226, 0.905, 8.612], [7.174, 6.509, 10.092], [4.352, 7.884, 7.882], [3.193, 3.701, 6.538], [1.72, 6.199, 9.227], [7.646, 7.036, 11.531], [0.735, 9.336, 5.573], [2.9, 8.433, 10.07], [5.427, 4.549, 12.694], [9.304, 1.963, 7.778], [6.21, 1.482, 11.788], [8.743, 6.346, 7.963], [9.842, 10.011, 7.885], [8.823, 3.817, 14.506], [4.4, 3.028, 5.625], [8.662, 8.319, 11.444], [3.531, 5.275, 7.02], [5.031, 3.895, 10.079], [0.415, 4.498, 12.559], [7.236, 1.981, 5.874], [2.794, 10.474, 6.538], [9.833, 9.723, 6.285], [7.792, 6.409, 5.435], [10.383, 0.863, 11.584], [6.815, 2.101, 13.158], [3.943, 6.858, 6.646], [9.696, 0.82, 10.132], [7.516, 4.09, 9.058], [0.266, 7.079, 12.375], [2.828, 7.73, 5.832], [3.059, 2.506, 7.661], [2.815, 0.906, 7.89], [6.451, 10.394, 11.936], [1.951, 0.512, 17.824], [1.867, 2.745, 13.487], [7.642, 5.277, 16.867], [0.1, 0.094, 16.25], [0.255, 5.706, 21.536], [2.328, 5.828, 17.904], [9.155, 4.065, 16.433], [8.361, 1.829, 14.299], [2.006, 8.37, 20.431], [7.253, 5.707, 21.536], [4.928, 5.761, 17.143], [9.484, 1.417, 12.744], [7.255, 6.959, 19.952], [8.041, -0.007, 15.11], [9.004, 8.37, 20.434], [5.391, 2.902, 18.346], [7.252, 4.235, 20.148], [5.501, 3.119, 20.438], [0.253, 9.485, 20.148], [9.002, 4.559, 21.963], [7.255, 0.454, 21.542], [7.252, 1.708, 19.96], [8.791, 0.339, 17.948], [0.254, 0.454, 21.542], [5.508, 9.807, 21.964], [2.004, 4.557, 21.966], [2.099, 2.337, 15.341], [2.47, 0.326, 14.892], [7.256, 9.488, 20.145], [3.828, 9.565, 17.069], [7.103, 6.944, 17.759], [0.274, 2.631, 16.185], [5.499, 1.751, 21.914], [0.192, 8.12, 16.194], [2.002, 6.999, 21.904], [0.469, 6.878, 17.815], [5.504, 7.002, 21.906], [3.752, 5.706, 21.534], [3.54, 4.19, 17.518], [3.75, 4.233, 20.146], [9.002, 9.806, 21.966], [9.005, 1.749, 21.914], [1.892, 9.503, 16.31], [8.996, 7.87, 18.225], [8.977, 9.372, 16.517], [2.001, 1.747, 21.917], [0.134, 1.429, 17.836], [5.501, 4.561, 21.96], [3.992, 0.932, 17.96], [5.524, 8.047, 18.371], [2.082, 3.041, 18.351], [2.002, 3.116, 20.441], [0.253, 6.958, 19.951], [3.754, 6.959, 19.951], [2.006, 9.804, 21.961], [7.316, 8.123, 16.204], [9.006, 7.0, 21.908], [3.866, 2.152, 16.421], [1.88, 8.305, 18.288], [0.254, 1.706, 19.959], [0.02, 5.469, 16.511], [2.874, 7.681, 15.769], [9.002, 3.119, 20.44], [3.724, 7.397, 17.616], [3.751, 1.708, 19.959], [5.506, 8.37, 20.432], [2.844, 4.246, 15.649], [3.756, 0.454, 21.542], [3.758, 9.486, 20.148], [7.436, 2.542, 16.094], [7.172, 1.734, 17.87], [0.254, 4.234, 20.149], [2.832, 0.274, 12.558], [4.43, 9.153, 12.905], [3.003, 4.118, 11.807], [9.074, 2.95, 18.265], [1.596, 6.006, 14.599], [5.898, 0.342, 17.522], [5.601, 9.608, 15.286], [6.129, 4.486, 14.9]]}, "run_times": ["melt and quench of 2 cells with the learned potential PET-MAD, 64 runs (152 atoms): 2,214 to 6,472 s each on 4 vCPUs (AMD EPYC, Intel Xeon).", "r²SCAN relaxation, 128 runs (152 atoms): 79 to 532 s each on 16 vCPUs (AMD EPYC, Intel Xeon).", "HSE06 single point, 4 runs (152 atoms): 392 to 471 s each on 16 vCPUs (AMD EPYC)."]}